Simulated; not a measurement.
{"formula": "Ba2YInTe5", "space_group": "Cmc2_1", "property": "relaxed structure and ground state", "method": {"name": "optB86b-vdW", "program": "VASP 6.6.1", "in_general": "The crystal is relaxed with density functional theory in VASP, a plane-wave PAW code, using optB86b-vdW, a nonlocal van der Waals functional, with spin. DFT starts from a learned potential's guess (PET-MAD or PET-OMat) where that lies near the starting structure, and from the starting structure too where the guess goes far. A few collinear magnetic orders are tried wherever a moment survives, and the relaxation keeps the starting symmetry unless such an order lowers it. All this is at 0 K, for perfectly ordered crystals, without zero-point energy, spin–orbit coupling or a Hubbard U. VASP gives the energies, forces and stresses, and our own optimiser moves the atoms and the cell, with the stress corrected for the finite cutoff.", "caveats": ["Spin–orbit coupling, which is left out, may narrow this gap. In our tests on 257 tellurides, pooled over methods from PBE and r²SCAN to hybrids and G₀W₀, it took 0.2 eV off the gap in the median, and up to 0.6."]}, "structure": {"cell": {"a": 4.541, "b": 20.144, "c": 14.095}, "sites": [["Ba", "4a", 0, 0.119, 0], ["Ba", "4a", 0, 0.1304, 0.3683], ["Y", "4a", 0, 0.211, 0.6657], ["In", "4a", 0, 0.4443, 0.2485], ["Te", "4a", 0, 0.0502, 0.628], ["Te", "4a", 0, 0.2916, 0.0217], ["Te", "4a", 0, 0.3085, 0.3201], ["Te", "4a", 0, 0.3588, 0.6822], ["Te", "4a", 0, 0.4953, 0.9241]], "relaxed_in": "optB86b-vdW", "starting_structure": "a measured one from the Crystallography Open Database", "before_relaxation": {"space_group": "Cmc2_1", "cell": {"a": 4.514, "b": 20.087, "c": 14.093}, "sites": [["Ba", "4a", 0, 0.119, 0], ["Ba", "4a", 0, 0.1306, 0.3666], ["Y", "4a", 0, 0.2092, 0.6642], ["In", "4a", 0, 0.4444, 0.2483], ["Te", "4a", 0, 0.0492, 0.6314], ["Te", "4a", 0, 0.292, 0.0205], ["Te", "4a", 0, 0.31, 0.3173], ["Te", "4a", 0, 0.3569, 0.6813], ["Te", "4a", 0, 0.4957, 0.9205]]}}, "values": {"volume_Å3_per_atom": 35.81, "density_g_per_cm3": 5.75, "formation_energy_eV_per_atom": -1.352, "band_gap_eV": 0.63, "least_direct_gap_eV": 0.63, "magnetic_order": "none"}, "measured": ["Measured at 153 K: a = 4.514 Å, b = 20.087 Å and c = 14.093 Å (Yin et al., Inorganic Chemistry, 2012; COD 4330894). The relaxed volume is 0.9% larger. In the measured cell, the relaxed fractional coordinates put every atom within 0.07 Å of its measured place."], "notes_on_the_results": {"notes": ["Relaxed Ba₂YInTe₅: space group Cmc2_1, 18 atoms in the primitive cell, 35.81 Å³ per atom, 5.75 g/cm³", "Neighbours: Ba1 and Ba2 have 8 Te at 3.46 to 4.00 Å. Y has 6 Te at 2.99 to 3.28 Å [YTe₆ octahedron, angles 83 to 96°]. In has 4 Te (1 at 2.76, 2 at 2.84 and 1 at 2.92 Å) [InTe₄, with angles of 96, 104, 106 and 121°]. Te1 has 2 In at 2.84 Å (106° apart), 1 Y at 3.28 Å and 2 Ba at 3.86 and 4.00 Å. Te2 has 2 Y at 3.05 Å (96° apart) and 3 Ba (1 at 3.49 and 2 at 3.51 Å). Te3 has 1 In at 2.92 Å, 2 Y at 3.17 Å and 3 Ba (1 at 3.65 and 2 at 3.70 Å). Te4 has 1 Y at 2.99 Å and 4 Ba (2 at 3.46 and 2 at 3.48 Å). Te5 has 1 In at 2.76 Å and 4 Ba (2 at 3.49 and 2 at 3.54 Å).", "Formation energy: −1.352 eV per atom, from bcc Ba (space group Im-3m), hcp Y (space group P6_3/mmc), tetragonal In (space group I4/mmm) and trigonal Te (space group P3_121).", "Magnetism: no moments survive from a start with parallel spins.", "Band gap (optB86b-vdW): 0.63 eV, direct, at Γ. Spin–orbit coupling, which is left out, may narrow this gap. In our tests on 257 tellurides, pooled over methods from PBE and r²SCAN to hybrids and G₀W₀, it took 0.2 eV off the gap in the median, and up to 0.6."]}, "run_times": {"this_calculation": ["VASP, optB86b-vdW single point, 2 runs (18 atoms): 2.8 min (10 k-points, spin-polarised, light settings) and 8.4 min (80 k-points) on 32 vCPUs (AMD EPYC).", "The learned potential PET-OMat, finite-difference Hessian to precondition DFT's relaxation, 2 runs (18 atoms): 15 to 16 s each on 4 vCPUs (AMD EPYC).", "VASP, optB86b-vdW relaxation, 2 runs (18 atoms): 19 min (40 k-points, 4 steps) and 51 min (20 k-points, 16 steps) on 32 vCPUs (AMD EPYC).", "VASP, optB86b-vdW single point with band energies (18 atoms, 40 k-points, bands at 82 k-points): 12 min on 32 vCPUs (AMD EPYC).", "Together these used 50 vCPU-hours."]}}